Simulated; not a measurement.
{"material": "amorphous SiO₂/largely crystalline HfO₂ with an oxide layer of 75% Cs and 25% Mg", "family": "dipole layers between amorphous silica and largely crystalline hafnia", "design": {"dopant": "Cs", "codopant": "Mg", "share": 25}, "added_cations_1e14_per_cm2": {"Cs": 5.44, "Mg": 1.81}, "method": "Learned potentials made this structure. NEP89 quenched the two films, and PET-MAD relaxed them, and then, with every mass set to 25 u, melted the middle of the stack at 5000 K, held it at 3200 K for 4.5 ps, cooled it to 1400 K in 9 ps and then to 100 K, and relaxed it. r²SCAN at 500 eV (PAW, Γ point, dipole correction) then relaxed it for up to 12 steps, towards 0.12 eV/Å. Atoms tagged 0 stayed where the potentials put them, and those tagged 2 moved as one body. The undoped stacks' and crystalline oxides' values were calculated beforehand in the DFT code, with the same PAW files. A threshold shift is the vacuum step of a blank, which is the same stack with a layer of HfO₂, less this stack's.", "check_against_measurements": "This method missed its check: for six elements, differences between mean shifts were 0.32 V off, where 0.25 was allowed and predicting no change gives 0.44. That supports a large change's direction, and not its size. The other quantities are unchecked. No measured shift was compared for Cs.", "limits": "There is no silicon channel, gate metal or fixed charge, and the layer was put at the interface by hand. The potentials have no explicit long-range electrostatics. PET-MAD's energies favour large dipoles more than r²SCAN's do, so it probably exaggerates differences between layers. The slab's free faces can set its gap. The melt's height is fixed by an assumed volume for each oxide, which the added thickness mostly repeats.", "note": "This is one small glass. Its step scatters from glass to glass by 0.6 to 1.2 V, depending on the layer, so only the mean of many is a prediction. A state's shares are as the DFT code divides it among the atoms, and another division would give other shares.", "zero_of_the_shifts": "The blank only adds HfO₂ to HfO₂, which should shift nothing, yet its vacuum step lies 0.26 ± 0.05 V from that of the stack with no layer, for an unknown cause. So the zero of these shifts is unsure by about that much, and those from the blank were mostly more negative than the measured ones.", "threshold_shift_of_all_cells_V": {"mean": -1.752, "standard_error": 0.116, "cells": 122, "mean_from_the_stack_with_no_layer": -1.481}, "r2SCAN": {"vacuum_step_hafnia_less_silica_eV": -0.537, "slab_gap_eV": 3.892, "highest_filled_state_shares": {"O": 0.91, "Si": 0.05, "Hf": 0.0, "Mg": 0.0, "Cs": 0.03}, "lowest_empty_state_shares": {"O": 0.5, "Si": 0.05, "Hf": 0.14, "Mg": 0.01, "Cs": 0.3}, "threshold_shift_V": -0.011, "largest_force_left_eV_per_angstrom": 0.07, "dopants": {"Cs": {"effective_coordination_number": 4.5, "oxygen_bond_angstrom": 3.04, "share_of_its_oxygens_on_Si": 0.52, "share_of_its_oxygens_on_Hf": 0.48}, "Mg": {"effective_coordination_number": 4.69, "oxygen_bond_angstrom": 2.032, "share_of_its_oxygens_on_Si": 0.2, "share_of_its_oxygens_on_Hf": 0.8}}, "Si_O_Si_bridges": 46, "oxygens_on_one_Si": 4, "O_O_bonds": 0}, "structure_from_the_learned_potentials": {"cell_angstrom": [10.5, 10.5, 30.0], "elements": "O O Si Si O O O O O Si O O O Si Si Si O O Si O Si O O Si O Si O Si O O O O O O O Si Si O Si O Si Si Si O O O Si Si O Si O O O O Si O O Si O O O O O O Si O O O O O Si O Hf O O O O Hf Hf Hf O O O O O Hf O Hf O Hf O O O O Hf Hf O O Hf O O O Hf Hf Hf O O O O Hf O O Hf O O Hf Hf O O O O O O O O Hf O Hf O O O O Hf O O O Hf Hf O Hf O O Hf O Mg Cs O Cs Cs O Cs Cs Mg O O Cs O", "tags": "0101110001010011111010110011101101100000001000010100000110111011010100112212122211112121211122221212111212221122211211221221111211121221222112121111111111111", "positions_angstrom": [[4.548, 9.423, 6.368], [9.694, 3.695, 9.434], [1.286, 8.733, 8.977], [0.578, 0.987, 10.065], [4.364, 2.271, 13.297], [1.356, 9.953, 10.119], [8.358, 1.677, 8.538], [8.595, 7.397, 7.832], [8.01, 4.345, 7.643], [2.595, 5.16, 11.03], [7.079, 8.586, 5.878], [9.587, 0.546, 10.582], [4.397, 6.359, 8.755], [4.321, 5.8, 7.258], [5.829, 10.065, 10.842], [3.666, 1.04, 12.426], [8.983, 8.605, 10.123], [7.402, 4.182, 10.766], [5.942, 4.551, 11.276], [0.946, 1.65, 8.52], [9.361, 7.325, 9.279], [2.76, 8.645, 8.29], [6.025, 0.87, 9.835], [4.289, 3.879, 13.449], [8.089, 6.135, 5.652], [7.242, 4.876, 6.299], [7.286, 9.849, 11.478], [3.754, 2.799, 9.854], [4.878, 10.478, 12.069], [6.336, 0.711, 5.396], [5.149, 8.622, 10.251], [2.762, 4.108, 9.811], [6.229, 2.314, 7.436], [5.668, 6.142, 11.01], [1.07, 4.987, 11.504], [0.662, 1.818, 6.909], [0.393, 9.435, 6.302], [3.767, 2.085, 8.37], [6.037, 2.273, 5.838], [2.039, 2.406, 6.334], [8.977, 3.139, 8.107], [6.831, 1.205, 8.436], [4.618, 7.075, 10.183], [0.237, 0.528, 6.003], [6.647, 10.227, 7.815], [4.456, 2.57, 5.697], [3.451, 2.866, 6.953], [8.917, 9.721, 11.317], [1.895, 8.942, 5.861], [0.588, 3.499, 12.15], [9.952, 2.892, 6.824], [6.951, 3.549, 5.326], [3.434, 4.455, 7.235], [9.718, 8.455, 5.709], [8.378, 7.651, 6.244], [5.12, 3.525, 10.343], [0.864, 2.218, 11.146], [3.227, 8.516, 6.716], [9.529, 9.316, 12.713], [9.484, 3.916, 12.044], [2.556, 0.358, 13.273], [3.613, 6.975, 6.388], [3.741, 4.33, 14.878], [3.426, 4.616, 12.293], [6.135, 9.835, 6.318], [9.024, 6.07, 10.254], [0.512, 7.299, 9.154], [5.814, 4.359, 12.917], [0.296, 9.447, 7.915], [5.799, 5.492, 6.692], [8.952, 4.498, 10.616], [3.107, 6.723, 10.823], [1.489, 0.141, 23.144], [5.324, 8.895, 22.665], [6.469, 7.085, 21.015], [0.12, 0.145, 24.617], [0.875, 5.954, 18.837], [9.326, 1.89, 24.244], [1.488, 7.141, 23.143], [9.326, 8.889, 24.247], [1.35, 7.197, 21.052], [1.268, 8.92, 18.979], [8.744, 6.836, 17.552], [8.55, 3.912, 17.236], [5.369, 7.144, 24.623], [10.09, 5.273, 17.368], [8.181, 0.14, 24.672], [4.987, 5.318, 20.527], [2.601, 1.891, 22.86], [7.771, 6.915, 19.311], [6.281, 1.949, 18.861], [3.79, 8.891, 18.887], [0.121, 7.144, 24.617], [8.18, 3.641, 24.671], [4.073, 8.889, 24.248], [6.737, 7.141, 23.149], [8.04, 0.292, 17.218], [0.074, 5.397, 22.66], [2.583, 0.088, 19.406], [7.849, 1.891, 22.861], [0.981, 3.601, 20.683], [6.294, 5.41, 18.914], [5.064, 1.944, 20.513], [1.488, 3.641, 23.143], [5.259, 8.873, 20.504], [8.18, 7.14, 24.674], [5.369, 0.143, 24.621], [7.85, 5.392, 22.86], [3.991, 0.128, 20.792], [2.301, 3.525, 19.027], [7.851, 8.89, 22.861], [5.369, 3.643, 24.623], [4.073, 5.39, 24.249], [8.83, 5.059, 19.684], [8.717, 2.208, 19.713], [4.074, 1.89, 24.25], [2.494, 7.163, 19.384], [0.313, 5.707, 15.628], [0.074, 8.895, 22.66], [5.323, 5.396, 22.666], [4.004, 7.141, 20.742], [0.12, 3.642, 24.615], [2.928, 3.642, 24.671], [1.437, 3.822, 17.259], [3.466, 5.383, 18.918], [7.586, 3.692, 18.966], [3.854, 3.603, 20.668], [6.738, 0.14, 23.15], [6.472, 0.18, 20.967], [6.421, 3.648, 20.952], [1.01, 3.338, 13.663], [2.929, 0.14, 24.672], [10.445, 1.748, 20.502], [0.074, 1.896, 22.658], [2.602, 8.891, 22.857], [6.788, 8.831, 19.087], [9.325, 5.391, 24.245], [6.737, 3.641, 23.149], [5.322, 1.896, 22.665], [0.032, 8.85, 20.6], [1.136, 1.576, 18.951], [2.928, 7.141, 24.67], [7.658, 0.343, 19.056], [2.601, 5.391, 22.859], [10.446, 5.598, 20.645], [9.04, 1.851, 14.683], [9.377, 10.37, 20.08], [1.704, 8.358, 12.95], [10.144, 9.091, 16.42], [3.588, 1.833, 18.853], [5.122, 6.295, 16.437], [4.942, 1.154, 16.157], [1.688, 4.276, 15.275], [1.291, 0.119, 21.055], [3.352, 1.681, 10.928], [8.697, 6.582, 13.546], [9.236, 7.422, 20.525]]}, "structure_after_r2SCAN": {"cell_angstrom": [10.5, 10.5, 30.0], "elements": "O O Si Si O O O O O Si O O O Si Si Si O O Si O Si O O Si O Si O Si O O O O O O O Si Si O Si O Si Si Si O O O Si Si O Si O O O O Si O O Si O O O O O O Si O O O O O Si O Hf O O O O Hf Hf Hf O O O O O Hf O Hf O Hf O O O O Hf Hf O O Hf O O O Hf Hf Hf O O O O Hf O O Hf O O Hf Hf O O O O O O O O Hf O Hf O O O O Hf O O O Hf Hf O Hf O O Hf O Mg Cs O Cs Cs O Cs Cs Mg O O Cs O", "tags": "0101110001010011111010110011101101100000001000010100000110111011010100112212122211112121211122221212111212221122211211221221111211121221222112121111111111111", "positions_angstrom": [[4.548, 9.423, 6.368], [9.769, 3.725, 9.375], [1.286, 8.733, 8.977], [0.589, 0.98, 10.046], [4.496, 2.201, 13.222], [1.364, 9.951, 10.108], [8.358, 1.677, 8.538], [8.595, 7.397, 7.832], [8.01, 4.345, 7.643], [2.7, 5.137, 11.03], [7.079, 8.586, 5.878], [9.598, 0.551, 10.565], [4.397, 6.359, 8.755], [4.321, 5.8, 7.258], [5.886, 10.029, 10.838], [3.709, 0.99, 12.404], [8.952, 8.628, 10.07], [7.49, 4.071, 10.64], [6.052, 4.475, 11.184], [0.946, 1.65, 8.52], [9.362, 7.33, 9.272], [2.76, 8.645, 8.29], [6.056, 0.845, 9.843], [4.463, 3.808, 13.377], [8.089, 6.135, 5.652], [7.242, 4.876, 6.299], [7.332, 9.86, 11.517], [3.787, 2.773, 9.852], [4.887, 10.39, 12.041], [6.336, 0.711, 5.396], [5.264, 8.571, 10.232], [2.822, 4.095, 9.802], [6.229, 2.314, 7.436], [5.794, 6.071, 10.929], [1.177, 5.0, 11.497], [0.662, 1.818, 6.909], [0.393, 9.435, 6.302], [3.767, 2.085, 8.37], [6.037, 2.273, 5.838], [2.039, 2.406, 6.334], [8.977, 3.139, 8.107], [6.831, 1.205, 8.436], [4.718, 7.036, 10.176], [0.237, 0.528, 6.003], [6.647, 10.227, 7.815], [4.456, 2.57, 5.697], [3.451, 2.866, 6.953], [8.955, 9.712, 11.292], [1.895, 8.942, 5.861], [0.662, 3.501, 12.081], [9.952, 2.892, 6.824], [6.951, 3.549, 5.326], [3.434, 4.455, 7.235], [9.718, 8.455, 5.709], [8.378, 7.651, 6.244], [5.188, 3.466, 10.275], [0.899, 2.223, 11.076], [3.227, 8.516, 6.716], [9.629, 9.263, 12.637], [9.568, 3.95, 11.99], [2.609, 0.321, 13.271], [3.613, 6.975, 6.388], [3.944, 4.32, 14.782], [3.567, 4.543, 12.24], [6.135, 9.835, 6.318], [9.028, 6.078, 10.247], [0.512, 7.299, 9.154], [5.974, 4.269, 12.819], [0.296, 9.447, 7.915], [5.799, 5.492, 6.692], [9.018, 4.499, 10.567], [3.234, 6.694, 10.862], [1.785, 0.278, 22.472], [5.62, 9.032, 21.992], [6.752, 7.213, 20.349], [0.417, 0.282, 23.944], [1.1, 6.277, 18.18], [9.622, 2.027, 23.572], [1.785, 7.278, 22.47], [9.622, 9.026, 23.574], [1.654, 7.355, 20.393], [1.578, 9.083, 18.319], [8.954, 7.032, 16.864], [8.749, 4.104, 16.545], [5.665, 7.281, 23.95], [10.334, 5.457, 16.805], [8.477, 0.277, 24.0], [5.27, 5.462, 19.873], [2.897, 2.028, 22.188], [8.041, 7.079, 18.639], [6.584, 2.095, 18.207], [4.108, 9.03, 18.194], [0.418, 7.28, 23.945], [8.477, 3.778, 23.999], [4.37, 9.026, 23.575], [7.034, 7.278, 22.476], [8.21, 0.356, 16.594], [0.37, 5.534, 21.987], [2.886, 0.215, 18.756], [8.145, 2.028, 22.188], [1.288, 3.733, 20.041], [6.571, 5.558, 18.257], [5.366, 2.078, 19.854], [1.785, 3.778, 22.471], [5.541, 8.997, 19.837], [8.476, 7.277, 24.001], [5.666, 0.28, 23.949], [8.146, 5.529, 22.187], [4.292, 0.247, 20.138], [2.62, 3.612, 18.444], [8.148, 9.027, 22.188], [5.666, 3.78, 23.951], [4.369, 5.527, 23.577], [9.156, 5.211, 18.954], [9.036, 2.364, 19.012], [4.37, 2.026, 23.577], [2.776, 7.318, 18.712], [0.619, 5.897, 15.084], [0.371, 9.032, 21.988], [5.619, 5.532, 21.993], [4.292, 7.288, 20.072], [0.417, 3.779, 23.943], [3.225, 3.779, 23.999], [1.515, 4.004, 16.85], [3.709, 5.505, 18.287], [7.858, 3.839, 18.296], [4.152, 3.733, 20.04], [7.034, 0.277, 22.477], [6.775, 0.325, 20.295], [6.72, 3.793, 20.281], [1.138, 3.251, 13.551], [3.225, 0.277, 23.999], [10.742, 1.88, 19.835], [0.37, 2.033, 21.986], [2.898, 9.028, 22.184], [7.058, 8.969, 18.438], [9.621, 5.528, 23.573], [7.034, 3.778, 22.476], [5.619, 2.033, 21.993], [0.332, 8.984, 19.931], [1.45, 1.696, 18.305], [3.224, 7.278, 23.998], [7.953, 0.498, 18.449], [2.897, 5.528, 22.186], [10.725, 5.784, 19.982], [8.874, 2.073, 14.355], [9.692, 10.516, 19.399], [1.787, 8.254, 12.894], [10.447, 9.407, 15.796], [3.91, 1.955, 18.211], [5.397, 6.533, 15.854], [5.304, 0.704, 15.724], [1.906, 4.349, 14.956], [1.59, 0.252, 20.39], [3.39, 1.647, 10.917], [8.693, 6.61, 13.543], [9.511, 7.584, 19.845]]}, "run_times": ["melt and quench of 2 cells with the learned potential PET-MAD, 64 runs (157 atoms): 2,923 to 5,324 s each on 4 vCPUs (AMD EPYC, Intel Xeon).", "r²SCAN relaxation, 126 runs (157 atoms): 111 to 1,093 s each on 16 vCPUs (AMD EPYC, Intel Xeon).", "HSE06 single point, 4 runs (157 atoms): 379 to 848 s each on 16 vCPUs (AMD EPYC, Intel Xeon)."]}